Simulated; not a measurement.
{"formula": "Cs2KBi2Br9", "space_group": "P-3m1", "property": "refractive index and optical absorption", "method": {"name": "r²SCAN+rVV10 by independent particles, moved to HSE06's gap, without excitons, local fields, phonons or spin–orbit coupling", "program": "dft", "known_error": "In our tests on 54 crystals with direct gaps over 1.2 eV, it missed the refractive index measured below the gap by 3% on average, while Abbe numbers were about a quarter too high, and absorption near the edge was often only half the measured."}, "notes": ["If p, d or f levels of Bi form a band edge, spin–orbit coupling mixes them, which can shrink the spread between polarisations.", "The onsets share the error of HSE06's gap. In our tests on 56 compounds of Tl, Pb or Bi, HSE06 without spin–orbit coupling missed the measured gap by 0.5 eV on average, and was usually too wide.", "The remaining notes are on the crystal's structure and ground state.", "Without spin–orbit coupling, the gap in r²SCAN+rVV10 of a compound of Pb, Bi or Po can be far wider than the real one, as it is in PbTe and Bi₂Te₃.", "With spin–orbit coupling a gap in r²SCAN+rVV10 is usually too narrow, so it needn't be nearer the real one than the gap without."], "caution": "Some of these results are doubtful; see the notes after them.", "structure": {"cell": {"a": 7.851, "c": 9.796}, "sites": [["Cs", "2d", "1/3", "2/3", 0.3365], ["K", "1a", 0, 0, 0], ["Bi", "2d", "1/3", "2/3", 0.8068], ["Br", "3e", 0.5, 0, 0], ["Br", "6i", 0.1621, 0.8379, 0.6611]], "relaxed_in": "r²SCAN+rVV10", "starting_structure": "a calculated one, made by putting other elements into a structure from the Materials Project or the Crystallography Open Database and relaxing it with the learned potential PET-OMat"}, "values": {"refractive_index_at_long_wavelengths": 2.06, "electronic_permittivity": 4.26, "refractive_index_at_589_nm": 2.2, "refractive_index_at_589_nm_by_polarisation": {"across c": 2.19, "along c": 2.2}, "birefringence_at_long_wavelengths": 0.002, "birefringence_at_589_nm": 0.003, "abbe_number": 9.9, "onset_of_direct_absorption_at_1_per_μm_eV": 3.2, "onset_above_band_gap_eV": 0.09, "onset_of_direct_absorption_at_10_per_μm_eV": 3.49, "direct_absorption_at_589_nm_per_μm": 0, "efficiency_of_an_ideal_solar_cell_0.5_μm_thick_by_direct_absorption_percent": 2.7}, "ground_state": {"method": "r²SCAN+rVV10", "program": "dft", "energy_above_hull_meV_per_atom": 28, "magnetic_order": "none"}, "notes_on_the_results": {"notes": ["Every transition is moved up by 0.36 eV, which makes the least direct gap 3.15 eV, as in HSE06. The band gap in HSE06 is 3.11 eV, and without phonons nothing is absorbed between the two.", "The transition across r²SCAN+rVV10's least direct gap, at Γ, is allowed: its Kane energy 2|p|²/m is 2.20 eV, as a mean over polarisations (0.00 across c and 6.6 along c).", "Some polarisation reaches 1 per μm at 3.16 eV, and at 3.43 eV all of them do, a spread of 0.27 eV. By axis, it is first reached at 3.43 eV across c and 3.16 eV along c.", "Up to 10 eV, the mean ε₂, smoothed by 0.1 eV, has peaks of 6.8 at 4.2 eV, 5.3 at 5.2 eV and 4.4 at 8.3 eV.", "Sunlight (AM1.5G) offers 1.3 mA/cm² above the band gap of 3.11 eV, of which a film 500 nm thick on a mirror, with no reflection at its front, absorbs 1.0. With only the radiative loss of a perfect absorber with that gap, a film's efficiency would be 2.7%.", "Spin–orbit coupling, which is left out, narrows the least direct gap by 0.73 eV, and may move the onsets by as much. The Abbe number would be lower, with the edge so near to blue light. A solar cell's efficiency could be far from this one."]}, "run_times": {"this_property": ["HSE06 single point with band energies (14 atoms, 18 k-points, bands at 4 k-points): 26 s on 16 vCPUs (AMD EPYC).", "r²SCAN+rVV10 single point with independent-particle optics (14 atoms, 36 k-points, 149 bands, k·p interpolation between the k-points): 56 s on 4 vCPUs (Intel Xeon).", "r²SCAN+rVV10 single point with independent-particle optics (14 atoms, 36 k-points, 1 k-point for the optics, 35 empty bands): 50 s on 4 vCPUs (Intel Xeon).", "Together these used 14 vCPU-minutes."]}}